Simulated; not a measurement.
{"formula": "HgBeTe2", "space_group": "Pmc2_1", "property": "Pockels effect", "method": {"name": "r²SCAN perturbation theory for χ⁽²⁾, the Raman tensors and the Born charges, and r²SCAN+rVV10 finite displacements for the vibrations at Γ, in a clamped cell at 0 K and at low optical frequency", "program": "The DFT code, with our own scripts for combining those by Veithen, Gonze and Ghosez's formula", "known_error": "In our tests on three crystals whose gaps in r²SCAN are under 1.5 eV, CdSe's r was 0.9 times the measured one, GaAs's 1.4 times, and CuCl's had the wrong sign."}, "notes": ["r is in Voigt's notation, with x, y and z along a, b and c. Symmetry gives the entries that aren't listed, and all change sign in the inverted crystal.", "Each largest value is over all polarisations of the light and directions of the field. The field's sense, which isn't given, is the one that makes r positive, and its parts' signs follow that.", "A field E changes the refractive index n by −n³rE/2.", "The tests that give the known error had no compound of Hg.", "The values leave out spin–orbit coupling.", "The remaining notes are on the crystal's structure and ground state.", "Without spin–orbit coupling, a narrow gap in r²SCAN+rVV10 of a compound of Sb, Te, Hg or Tl can be too wide as well as too narrow.", "With spin–orbit coupling a gap in r²SCAN+rVV10 is usually too narrow, so it needn't be nearer the real one than the gap without."], "values": {"largest_r_pm_per_V": 7.44, "largest_n3r_pm_per_V": 215, "largest_n3r_over_the_permittivity_along_the_field_pm_per_V": 15.5, "of_the_largest_r": {"light_polarised": "along c", "field": "along c", "electrons_part_pm_per_V": 5.11, "ions_part_pm_per_V": 2.33, "clamped_permittivity_along_the_field": 13.9, "vibrations_that_give_most": [{"frequency_cm-1": 70, "part_pm_per_V": 2.61, "kinetic_energy": "65% on Te and 31% on Hg"}, {"frequency_cm-1": 29, "part_pm_per_V": 0.54, "kinetic_energy": "67% on Hg and 33% on Te"}, {"frequency_cm-1": 134, "part_pm_per_V": -0.42, "kinetic_energy": "97% on Te"}]}, "r_pm_per_V": {"r33": -7.44, "r23": 5.27, "r51": 4.73, "r42": 3.22, "r13": 2.68}, "electrons_parts_pm_per_V": {"r33": -5.11, "r23": 2.59, "r51": 1.91, "r42": 2.62, "r13": 2.03}, "ions_parts_pm_per_V": {"r33": -2.33, "r23": 2.68, "r51": 2.83, "r42": 0.59, "r13": 0.66}, "refractive_indices_for_light_polarised": {"along a": 2.975, "along b": 3.088, "along c": 3.067}}, "structure": {"cell": {"a": 4.214, "b": 7.481, "c": 7.079}, "sites": [["Hg", "2a", 0, 0.1721, 0], ["Be", "2b", 0.5, 0.343, 0.4889], ["Te", "2a", 0, 0.19, 0.3944], ["Te", "2b", 0.5, 0.3668, 0.8352]], "relaxed_in": "r²SCAN+rVV10", "starting_structure": "a calculated one from the Alexandria database"}, "ground_state": {"method": "r²SCAN+rVV10", "program": "dft", "energy_above_hull_meV_per_atom": 36, "magnetic_order": "none"}, "notes_on_the_results": {"notes": ["The electrons' response keeps r²SCAN's own gap, which is about 1.1 eV on its k-mesh, though a mesh can miss the band edges. The cell is clamped, as above its acoustic resonances, so the part that a piezoelectric strain adds is left out.", "The product n³r is largest for about the same light and field as r.", "The ratio of n³r to the clamped permittivity along the field is largest for about the same light and field as r."]}, "run_times": {"this_property": ["r²SCAN DFPT Raman tensors and χ⁽²⁾ with their ground state (8 atoms, 72 k-points, 468-point k-mesh for the density and further k-points of its own for the field's response): 13 min on 16 vCPUs (Intel Xeon).", "r²SCAN+rVV10 finite-difference Γ-point phonons with their ground state (8 atoms, 108 k-points): 87 s on 16 vCPUs (Intel Xeon).", "r²SCAN DFPT permittivity and Born charges with their ground state (8 atoms, 108 k-points, 500-point k-mesh for the density and further k-points of its own for the field's response): 64 s on 16 vCPUs (AMD EPYC).", "Together these used 4.1 vCPU-hours."]}}